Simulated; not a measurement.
{"film": "amorphous In–Ga oxide (In:Ga = 2:1)", "defect": "one added H", "method": "Plane-wave PAW DFT in VASP 6.6.1, with the potentials In_d, Ga_d_GW, Zn, O and H, at 450 eV, in a periodic amorphous cell of about 72 metal atoms, made self-consistent at the one k-point (¼, ¼, ¼). Each run begins with a rough one in PBEsol, which in a charged cell gives a BRMIX warning, as it starts from neutral atoms. Every run is a single point at a structure that r²SCAN relaxed in our DFT code, in a cell that a learned potential had quenched. A defect's structure is a minimum from a search about one site. It needn't be the lowest there, nor its charge the stable one. The cell has one defect for about 100 O, and a uniform background cancels any charge. Its O are matched to the perfect film's by the least movement, which also names any vacant site, and a distance from the defect is from the nearest of that site and its H. r²SCAN and LAK are meta-GGAs, and HSE06 is a screened hybrid. A shift is a core electron's binding energy, as XPS sees it, less its element's mean in the perfect cell. An initial-state shift has no hole, and is that of the depth of r²SCAN's 1s level, for the metals too. A shift with the hole comes from the cost in total energy of taking an electron from one atom's O 1s, In 3d, Ga 2p or Zn 2p shell and out of the cell, while the valence electrons relax, without spin, and the atoms and the other core electrons are held. That cost less the 1s level's depth is set against its mean over eight O, or two atoms of that metal, drawn at random from the perfect cell, and the difference is added to the initial-state shift. A defect's cell is aligned with the perfect one on the levels of the half of the atoms that lie furthest from the defect. The atoms described are any hydroxyl's O, the nearest metal to any H on metal and, where electrons are trapped, the nearby metal or pair of metals whose spheres gain most s electrons in r²SCAN. Beside an H, those must also match the metals that hold the electrons in our DFT code. If that leaves no O or no metal, the most changed one is added, which is that within 4 Å whose 1s level the defect moves most, up or down. In, Ga and Zn count as bonded to O within 2.65, 2.35 and 2.5 Å, and to H within 2.45, 2.2 and 2.25, and H to O within 1.3.", "film's_making": "The film is modelled by 8 cubic, periodic and stoichiometric cells of 180 atoms, with no surface and no hydrogen of their own. A learned potential cooled each from a melt, at 10 K/ps from 1,900 to 700 K, at no pressure. r²SCAN relaxed the cells to zero pressure, though a cube keeps a shear stress of about 1 GPa, and aged them: it put a vacancy (neutral, and +2) or a proton at each O, or a hydride beside each metal atom, relaxed, undid that and relaxed again, and kept any form that was over 0.04 eV lower with no O–O or metal–metal bond. A wider search can still find lower ones. A sputtered or ALD film isn't made so, and its structure may differ.", "known_errors": "An initial-state shift can have the wrong sign beside a defect: in our first 450 or so defects, r²SCAN's hole added 0.4 to 1.0 eV at a hydroxyl, and took 0.3 to 1.0 eV from a metal with trapped electrons, 0.2 ± 0.1 from a hydride's metal and 0.1 ± 0.2 from an O beside a vacancy. Beside a charged defect that was alone, with no free carriers, the shifts would be roughly 0.2 eV higher for each positive charge and lower for each negative one, which can be 100% of them, and that isn't added. The few drawn atoms leave the zero of the shifts with a hole unsure by about 0.04 eV, or 8% of a shift of 0.5 eV. In five defects' cells, a cutoff of 600 eV or four k-points moved r²SCAN's shifts by at most 0.01 eV, or 2% of their mean size. Between gases, such shifts were within about 5% of those of PySCF with all electrons, though each metal had only two or three gases. No larger cell was tried, and no second code has repeated a film.", "lab_check": "Against hydroxyls' measured O 1s shifts in eight crystalline hydroxides and oxyhydroxides, r²SCAN's were 14% (0.16 eV) off on average, mostly too small, which passes our bar of 25%. LAK's and HSE06's were 12% off. In amorphous InGaZnO₄, ZnGa₂O₄ and ZnAl₂O₄, seven separations of O 1s from a metal's line, less the same in that metal's own oxide, were 92% (0.23 eV) off in r²SCAN, which misses that bar, though the sources themselves scatter by 0.1 to 0.3 eV. The shifts of metal–metal bonds in GaSe and InSe had the right sign and were 33% too small, but are too few for a test. No shift at a vacancy or a hydride was checked.", "series": "XPS shifts: added H atoms in amorphous In–Ga oxide (In:Ga = 2:1)", "cell": {"name": "cell 2, site 104", "atoms_with_no_defect": "In48 Ga24 O108", "side_Å": 13.15, "film's_density_g/cm³": 6.44}, "charge": "−1", "hydrogen_is": "a hydroxyl", "atoms_within_4_Å_of_the_defect_or_described_below,_by_their_numbers_in_this_cell,_xyz_in_Å": "H 180: 0.00 0.00 0.00; O 156: 0.51 -0.22 -0.85; O 142: -0.95 0.37 1.09; Ga 49: -0.39 0.73 -2.27; In 19: 1.33 2.15 -0.10; O 95: 2.25 0.68 1.05; Ga 54: -2.49 0.85 -0.19; In 39: -1.34 -1.52 1.70; O 104: -2.00 -0.11 -1.79; In 37: 0.21 -2.53 -0.91; O 75: 0.63 -2.44 1.22; O 88: -1.40 2.25 -1.14; In 10: 2.44 -1.37 1.22; O 158: -1.86 -2.69 -0.31; O 80: -0.15 3.19 1.26; In 42: -1.20 1.87 2.69; O 170: 2.26 -2.33 -1.38; O 159: 1.00 0.06 -3.39; O 94: -3.46 -0.47 0.86; O 89: -2.84 2.22 1.23; O 119: -0.39 -2.56 -2.86; Ga 51: 2.35 -1.16 -2.90; In 6: 1.93 3.88 -2.18", "about_this_form": ["Its H is bonded as at charge +1, and metals nearby trap the two further electrons. Except in Ga-rich films with no In, such forms nearly always lie over their site's form at +1 in HSE06, even with the Fermi level at the conduction edge."], "atoms": [{"line": "O 1s of atom 156", "is": "a hydroxyl's O", "neighbours_(and_how_many_O_each_metal_has)": "Ga at 1.94 Å (5 O), In at 2.33 Å (6 O), In at 2.62 Å (4 O); H at 1.012 Å", "from_the_defect_Å": 1.01, "in_the_perfect_film": "Ga at 1.86 Å (5 O), In at 2.03 Å (5 O), In at 2.14 Å (5 O)", "moved_from_there_Å": 2.53, "initial-state_shift_in_r²SCAN_eV": 0.11, "of_which_the_change_from_the_perfect_film_eV": 0.05, "shift_with_the_hole_eV": {"r²SCAN": 0.48, "LAK": 0.56, "HSE06": 0.46}}, {"line": "In 3d of atom 19", "is": "a metal with a share of the trapped electrons", "neighbours": "O at 2.07, 2.18, 2.27 and 2.62 Å; nearest metal In at 2.78 Å", "from_the_defect_Å": 2.53, "in_the_perfect_film": "O at 2.03, 2.06, 2.15, 2.18 and 2.19 Å; nearest metal In at 3.00 Å", "moved_from_there_Å": 0.74, "s_electrons_gained_in_r²SCAN": 0.17, "initial-state_shift_in_r²SCAN_eV": 0.2, "of_which_the_change_from_the_perfect_film_eV": 0.36, "shift_with_the_hole_eV": {"r²SCAN": -0.35, "LAK": -0.36, "HSE06": -0.38}}, {"line": "In 3d of atom 6", "is": "a metal with a share of the trapped electrons", "neighbours": "O at 2.05, 2.14, 2.18 and 2.20 Å; nearest metal In at 2.78 Å", "from_the_defect_Å": 4.86, "in_the_perfect_film": "O at 2.03, 2.10, 2.14, 2.16 and 2.16 Å; nearest metal Ga at 3.11 Å", "moved_from_there_Å": 0.15, "s_electrons_gained_in_r²SCAN": 0.08, "initial-state_shift_in_r²SCAN_eV": -0.14, "of_which_the_change_from_the_perfect_film_eV": 0.18, "shift_with_the_hole_eV": {"r²SCAN": -0.55, "LAK": -0.63, "HSE06": -0.58}}], "other_atoms_within_4_Å": {"columns": "the atom (and its neighbours), its distance from the defect in Å, its initial-state shift in r²SCAN, and the change in that from the perfect film, in eV", "rows": ["O 142 (In2Ga, was In3Ga) 1.49 -0.17 -0.23", "Ga 49 (5 O) 2.41 0.38 0.33", "O 95 (In3) 2.57 -0.51 0.06", "Ga 54 (6 O) 2.64 -0.13 -0.01", "In 39 (6 O) 2.64 0.41 0.03", "O 104 (InGa2) 2.69 -0.43 -0.27", "In 37 (6 O, was 5 O) 2.70 -0.32 -0.04", "O 75 (In4, was In3) 2.80 0.66 0.35", "O 88 (InGa3) 2.89 0.12 0.25", "In 10 (4 O, was 5 O) 3.05 0.46 0.19", "O 158 (In3Ga) 3.28 0.34 0.14", "O 80 (In3Ga) 3.43 0.06 -0.02", "In 42 (6 O) 3.49 0.17 0.04", "O 170 (InGa2) 3.53 0.21 -0.16", "O 159 (InGa2) 3.54 0.14 0.14", "O 94 (In3Ga) 3.60 0.28 -0.02", "O 89 (In2Ga2) 3.81 0.02 0.21", "O 119 (In3) 3.86 -0.36 0.04", "Ga 51 (4 O) 3.91 0.06 0.08"]}, "initial-state_shifts_in_r²SCAN_of_the_cell's_107_O_other_than_a_hydroxyl's": {"mean_change_from_the_perfect_film_of_the_12_within_4_Å_eV": 0.04, "greatest_eV": {"here": 0.73, "at_the_same_sites_in_the_perfect_film": 0.73}, "number_over_+0.8_eV": {"here": 0, "at_the_same_sites_in_the_perfect_film": 0}}, "rough_addition_to_the_shifts_beside_the_defect_if_it_were_alone,_with_no_background_or_free_carriers,_as_a_point_charge_in_the_film's_calculated_static_permittivity_eV": -0.18, "mean_seconds_for_one_hole_on_16_vCPUs,_with_the_last_two_starting_from_r²SCAN's_orbitals": {"the start in PBEsol": 270, "r²SCAN": 446, "LAK": 622, "HSE06": 2686}, "run_times": ["r²SCAN ground state, with core levels and field gradients, in VASP, 2 runs (180 to 181 atoms): 734 to 943 s each on 16 vCPUs (AMD EPYC, Intel Xeon).", "single points with a core hole in r²SCAN, then LAK, then HSE06, in VASP, 3 runs (181 atoms): 3,840 to 4,388 s each on 16 vCPUs (AMD EPYC, Intel Xeon).", "LAK ground state, with core levels and field gradients, in VASP (181 atoms): 1,112 s on 16 vCPUs (AMD EPYC).", "HSE06 ground state, with core levels and field gradients, in VASP (181 atoms): 2,714 s on 16 vCPUs (AMD EPYC)."]}